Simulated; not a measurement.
{"step": "MoNBr2* → MoBr2* + N*", "face": "β-Mo₂N(001)", "about": "Part of a network of reactions for the thermal atomic layer deposition of Mo2N on itself. The slab was cut from the crystal at rev-vdW-DF2's lattice (a = 4.244, c = 7.987 Å), and is 10.3 Å thick, with its lowest 67% of atoms held and Mo and N outermost. In rev-vdW-DF2 it had the lowest surface energy of 12 endings with the film's own formula, of 8 low-index faces that aren't polar, each in its smallest cell. In rev-vdW-DF2's tests of this slab with Cl, CO and an adatom, a finer k-mesh than the energies' moved an energy of adsorption by up to 0.03 eV (1.3%), a wider cell (where the site was the same) by 0.01 eV (0.4%), and more held layers by 0.01 eV (0.6%), where the percentages are of those energies' mean size. In rev-vdW-DF2 3.5% of the bulk crystal's phonon modes are imaginary, down to 125i cm⁻¹, so it may distort, though this slab didn't. By that functional's static energies this ending would take up more N wherever the film is stable, so a lone fragment here binds to a face that would probably be partly covered. Vibrations are taken on a rigid slab, so by the reduced mass the stretch of a bond to one of its N, other than H's, can be a quarter or more too low. The film is taken to be this form of the crystal, though it may grow in another, or be amorphous.", "method": "Plane-wave PAW DFT in our DFT code. rev-vdW-DF2 made the structures and vibrations, from starts that learned potentials proposed, and r²SCAN+rVV10, optB88-vdW and RPBE are single points on those structures. optB88-vdW is close kin to rev-vdW-DF2, so their agreement shows little, and RPBE has no dispersion, so it binds large fragments too weakly. A star marks what is adsorbed. Each fragment is alone in its cell on a clean face, where a film that grows is crowded and rough. Energies are electronic, with no zero-point energy unless they say so. The slab is Mo72N36, with its lowest 72 atoms held, in a cell of 1.08 nm² by 25 Å, with a dipole correction. Its k-mesh is 2×2 shifted for structures and 3×3 shifted for energies, which are extrapolated from a Gaussian smearing of 0.2 eV. Each energy had a search for lower electronic states. rev-vdW-DF2's also tested for a magnet, and the other methods have spin only where it found one. Wavenumbers are with the slab held still, so by the reduced mass the stretch of a bond to one of its atoms is too low, by up to about half where that atom is much the lighter. Reactants and products are each at their lowest found, and apart, from runs that aren't among those timed here. Atoms count as bonded within 1.22 times the sum of their covalent radii plus 0.1 Å, and hollows of different stacking aren't told apart.", "search": "The learned potential PET-MAD began 18 scans and 40 guesses with the bonds half made, and refined the lowest, which it also tried at 24 other places. Another learned potential climbed from 32 copies of the lowest tops. DFT tried 3 of the lowest paths, and a lower one may exist. Moves between sites and conformers are taken to be faster than the step. One calculator jumped between all these structures, which is the likely cause of any warning on its trajectory's energy.", "known_errors": ["Against 15 barriers of small molecules on Ru, Rh, Ir and NiAl, derived from measurements (three are those of functionals that match molecular beams, one of them RPBE), the mean absolute error was 0.41 eV (46% of the mean size) in rev-vdW-DF2, 0.50 (55%) in r²SCAN+rVV10, 0.35 (39%) in optB88-vdW and 0.16 (18%) in RPBE. On average rev-vdW-DF2 put the 7 from the gas 0.56 eV (77%) too low, the 5 splittings on the surface 0.29 eV (31%) too low and the 3 recombinations 0.28 eV (22%) too high. In rev-vdW-DF2, 29 differences between them of over 0.2 eV (0.87 on average) were 58% off, and 86% had the right sign. So rev-vdW-DF2 missed our pass mark (0.2 eV and 25%, with differences under 50% off and 85% right in sign). RPBE met it. Trends between faces are barely tested. No measured case had a halogen, a precursor or a large ligand, or was on Mo or a silicide.", "In all 26 whole reactions that were checked against tabulated enthalpies (of metal halides, carbonyls and RuO₄), all four methods put the way from the gaseous precursor to the film too far uphill, by a mean 1.6 to 1.9 eV a molecule (47% to 57% of the mean size). Their spread doesn't show this error, and how it's shared among the steps is unknown.", "A random 162 steps were searched again on PET-MAD alone, about three times as hard and from another seed. In rev-vdW-DF2 its top was over 0.1 eV lower (about 14% of a typical barrier) in 24, and that much higher in 11. Only 10 of the lower ones were converged saddles that lead to the products, and those were at most 0.5 eV lower.", "As a test of the program alone, VASP made r²SCAN+rVV10 single points on the same structures for 1099 steps of smaller fragments without spin. Its barriers differed from our DFT code's by a mean 0.004 eV (0.6% of their mean size), and by at most 0.03."], "outcome": "The top is a saddle that was converged on DFT's forces, with a negative curvature along its mode. DFT relaxations from its two sides gave the structures before and after it. Those could stop at 0.05 eV/Å, so either may be a shelf and no true minimum.", "top_above_the_reactants_eV": {"r²SCAN+rVV10": 1.31, "optB88-vdW": 1.26, "RPBE": 1.57}, "reaction_energy_eV": {"rev-vdW-DF2": -0.1, "r²SCAN+rVV10": -0.02, "optB88-vdW": -0.11, "RPBE": 0.1, "range": "0.21 eV, of values near zero (0.09 eV without RPBE)", "signs": "differ, but only by RPBE's"}, "rates": {"about": "By transition-state theory, at kT/h over the highest in free energy of the top and the two sides, with no tunnelling, diffusion or count of equivalent paths. Where two fragments meet, a constant is per site, and is to be multiplied by both coverages. The adsorbate's atoms vibrate harmonically on a rigid slab, with imaginary modes and those under 50 cm⁻¹ raised to that, which understates the entropy of what is loosely bound.", "°C": [200, 300, 400], "forward": {"rev-vdW-DF2_zero_point_change_to_the_top_eV": -0.05, "rev-vdW-DF2_prefactor_over_the_top_at_300_°C_per_s": "9.3e+12", "log10_rate_constant_per_s": {"rev-vdW-DF2": [0.3, 2.5, 4.1], "r²SCAN+rVV10": [-0.5, 1.9, 3.6], "optB88-vdW": [0.1, 2.4, 4.0], "RPBE": [-3.3, -0.4, 1.6], "range": [3.6, 2.9, 2.5], "range_without_RPBE": [0.8, 0.6, 0.5]}}, "backward": {"rev-vdW-DF2_zero_point_change_to_the_top_eV": -0.02, "rev-vdW-DF2_prefactor_over_the_top_at_300_°C_per_s": "8.7e+12", "log10_rate_constant_per_s": {"rev-vdW-DF2": [-1.1, 1.3, 3.1], "r²SCAN+rVV10": [-1.1, 1.4, 3.1], "optB88-vdW": [-1.4, 1.1, 2.9], "RPBE": [-2.5, 0.2, 2.1], "range": [1.4, 1.2, 1.0], "range_without_RPBE": [0.3, 0.3, 0.2]}}}, "in_rev-vdW-DF2": {"apart": {"MoNBr2*": "Mo to 4 Mo; Br to 1 Mo (×2); N to 1 Mo", "MoBr2*": "Mo to 4 Mo; Br to 1 Mo (×2)", "N*": "N to 4 Mo"}, "along_the_path": {"before": {"eV_against_the_top_on_the_structures_mesh": -0.12, "parting_Mo1–N4_Å": 2.05, "bonded": "Mo to 3 Mo and 1 N; Br to 1 Mo (×2); N to 4 Mo"}, "top": {"eV_against_the_top_on_the_structures_mesh": 0.0, "parting_Mo1–N4_Å": 2.44, "bonded": "Mo to 3 Mo and 1 N; Br to 1 Mo (×2); N to 4 Mo"}, "after": {"eV_against_the_top_on_the_structures_mesh": -0.68, "parting_Mo1–N4_Å": 3.42, "bonded": "Mo to 3 Mo and 1 N; Br to 2 Mo; Br to 1 Mo; N to 5 Mo"}}, "at_the_top": {"bonds_to_the_slab_Å": {"Mo1–N(s)": [2.04], "Mo1–Mo(s)": [2.25, 2.9, 2.96], "Br2–Mo(s)": [2.81], "Br3–Mo(s)": [2.7], "N4–Mo(s)": [2.09, 2.19, 2.23, 2.34]}, "own_bonds_Å": {"Mo1–Br2": 2.66, "Mo1–Br3": 2.7, "Mo1–N4": 2.44}, "bader_charge_e": -1.43, "bader_charges_e": {"Mo1": 0.87, "Br2": -0.54, "Br3": -0.54, "N4": -1.22}, "work_function_eV": {"clean": 4.15, "with_it": 4.49}, "d_band_centre_of_the_bonded_atoms_when_clean_eV": -0.32, "largest_move_of_a_slab_atom_Å": 0.28, "wavenumbers_cm-1": "133i 41 51 84 87 115 147 166 191 242 320 412", "structure_Å": "Mo1 0.00 0.00 1.48; Br2 0.17 2.55 2.21; Br3 -0.18 -2.53 2.41; N4 -2.21 -0.66 0.68; Mo(s) -0.93 0.73 -0.43; N(s) 0.94 -0.98 -0.04; Mo(s) 2.22 0.72 -0.23; Mo(s) -0.92 -2.27 -0.17; Mo(s) -0.68 3.61 -0.25; Mo(s) -3.69 -2.22 -0.24; Mo(s) -3.69 0.50 -0.25"}}, "run_times": ["a search for a fragment's poses with the learned potential PET-MAD (112 atoms): 674 s on 16 vCPUs (AMD EPYC).", "a search for a step's saddles with the learned potential PET-MAD (112 atoms): 2,162 s on 16 vCPUs (Intel Xeon).", "rev-vdW-DF2 search for a saddle and its ends in our DFT code, with the learned potential PET-MAD choosing the steps, 2 runs (112 atoms): 2,153 to 7,084 s each on 16 vCPUs (Intel Xeon).", "rev-vdW-DF2 relaxation of a slab in our DFT code (108 atoms): 56 s on 16 vCPUs (AMD EPYC).", "rev-vdW-DF2 single point on a slab in our DFT code, with a search for lower electronic states, 3 runs (108 to 112 atoms): 35 to 473 s each on 16 vCPUs (AMD EPYC, Intel Xeon).", "r²SCAN+rVV10 single point on a slab in our DFT code, with a search for lower electronic states, 2 runs (108 to 112 atoms): 332 to 405 s each on 16 vCPUs (Intel Xeon).", "optB88-vdW single point on a slab in our DFT code, with a search for lower electronic states, 2 runs (108 to 112 atoms): 111 to 247 s each on 16 vCPUs (AMD EPYC, Intel Xeon).", "RPBE single point on a slab in our DFT code, with a search for lower electronic states, 2 runs (108 to 112 atoms): 79 to 180 s each on 16 vCPUs (AMD EPYC, Intel Xeon).", "searches for saddles and their ends with a learned potential, and not DFT (112 atoms): 26 s on one shared H100.", "rev-vdW-DF2 force constants of an adsorbate by finite differences in our DFT code (112 atoms): 518 s on 16 vCPUs (AMD EPYC)."]}